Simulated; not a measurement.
{"formula": "CrMn4Ga", "space_group": "C2/m", "property": "electric field gradients and quadrupole couplings", "method": {"name": "r²SCAN", "program": "dft", "known_error": "In our tests on 74 crystals, none a known magnet or with a U, 83 quadrupole couplings lay typically 10% from the measured ones, but small ones can be far off, and in four salts with nearly degenerate d orbitals Fe's Mössbauer splittings were mostly 1.6 to 3 times too large."}, "notes": ["The gradients are for atoms at rest. Vzz is the tensor's principal value of largest size. A coupling is the size of eQVzz/h, for the isotope's tabulated quadrupole moment Q (Stone, IAEA, INDC(NDS)-0833, 2021). A site's number counts its element's sites in the structure's order.", "The gradients are those of the magnetic state, whose order, uneven filling of the orbitals or slight distortion can give a site a gradient or an asymmetry that the structure's symmetry forbids. Where it makes a site's atoms differ, the largest is given. An NQR line leaves out the hyperfine field of that order, which would split it.", "The remaining notes are on the crystal's structure and ground state.", "r²SCAN puts the magnetic metals Cr, Fe and Co too low in energy beside many of their compounds, so one that has been made can seem unstable, most of all where that element is among its competing phases.", "r²SCAN can give a metal moments that are too large, or that the real one lacks, and can choose the wrong order.", "r²SCAN's large moments on Mn made several metals' volumes over 5% too large in our tests."], "caution": "Some of these results are doubtful; see the notes after them.", "structure": {"cell": {"a": 9.655, "b": 3.131, "c": 6.098, "beta": 108.49}, "sites": [["Cr", "2a", 0, 0, 0], ["Mn", "4i", 0.3322, 0, 0.1606], ["Mn", "4i", 0.3315, 0, 0.6701], ["Ga", "2c", 0, 0, 0.5]], "relaxed_in": "r²SCAN", "starting_structure": "a calculated one from the Alexandria database"}, "values": {"sites": {"Cr": {"Vzz_1e21_V_per_m2": 0.48, "asymmetry": 0.01, "isotope": "53Cr", "quadrupole_coupling_size_MHz": 1.74, "highest_NQR_line_MHz": 0.869}, "Mn1": {"Vzz_1e21_V_per_m2": -1.41, "asymmetry": 0.03, "isotope": "55Mn", "quadrupole_coupling_size_MHz": 11.3, "highest_NQR_line_MHz": 3.39}, "Mn2": {"Vzz_1e21_V_per_m2": -1.57, "asymmetry": 0.84, "isotope": "55Mn", "quadrupole_coupling_size_MHz": 12.5, "highest_NQR_line_MHz": 3.39}, "Ga": {"Vzz_1e21_V_per_m2": 3.08, "asymmetry": 0.32, "Vzz_axis": "along b", "isotope": "69Ga", "quadrupole_coupling_size_MHz": 12.8, "highest_NQR_line_MHz": 6.48}}}, "ground_state": {"method": "r²SCAN", "program": "dft", "energy_above_hull_meV_per_atom": 34, "magnetic_order": "antiferromagnetic"}, "notes_on_the_results": {"notes": ["By Löwdin's projections, Ga's p orbital along the axis of Vzz holds 0.87 electrons, and the two across it 1.10 each on average. These counts move charge from anions to cations, so they compare only between sites with like neighbours, and to about 0.03 electron. In our tests such counts followed large changes of a gradient, but not always those of about 10%.", "At Cr, Mn1 and Mn2, a coarser mesh of k-points may change the gradient by up to a quarter, or by 0.04 × 10²¹ V/m² where it is small.", "Where the asymmetry is near 1, Vzz's sign and axis say little."]}, "run_times": {"this_property": ["r²SCAN single point with electric field gradients, 2 runs (12 atoms, spin-polarised): 67 s (480 k-points) and 76 s (1,056 k-points) on 16 vCPUs (AMD EPYC).", "r²SCAN single point (12 atoms, 480 k-points, spin-polarised): 74 s on 16 vCPUs (AMD EPYC).", "Together these used 58 vCPU-minutes."]}}